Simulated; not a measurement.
{"formula": "BaTa12S16", "space_group": "Cm", "property": "electric field gradients and quadrupole couplings", "method": {"name": "r²SCAN", "program": "dft", "known_error": "In our tests on 74 crystals, 83 quadrupole couplings of various elements lay typically 10% from the measured ones, and within 25% four times in five, though small ones can be far off."}, "notes": ["The gradients are for atoms at rest. Vzz is the tensor's principal value of largest size. A coupling is the size of eQVzz/h, for the isotope's tabulated quadrupole moment Q (Stone, IAEA, INDC(NDS)-0833, 2021). A site's number counts its element's sites in the structure's order.", "Spin–orbit coupling is left out, which can move the gradients at and beside Ta. In our tests it moved some heavy elements' by next to nothing, and Bi's in Bi₂Se₃ by over half."], "caution": "Some of these results are doubtful; see the notes after them.", "structure": {"cell": {"a": 19.304, "b": 6.715, "c": 9.649, "beta": 120.01}, "sites": [["Ba", "2a", -0.0004, 0, -0.0009], ["Ta", "2a", 0.0539, 0, 0.4812], ["Ta", "2a", 0.1879, 0, 0.8902], ["Ta", "2a", 0.2593, 0, 0.6253], ["Ta", "2a", 0.5542, 0, 0.482], ["Ta", "2a", 0.6864, 0, 0.8903], ["Ta", "2a", 0.7579, 0, 0.6227], ["Ta", "4b", 0.2438, 0.2548, 0.3788], ["Ta", "4b", 0.3098, 0.2453, 0.1064], ["Ta", "4b", 0.446, 0.2499, 0.5105], ["S", "2a", 0.0301, 0, 0.7097], ["S", "2a", 0.1452, 0, 0.3487], ["S", "2a", 0.3268, 0, 0.9383], ["S", "2a", 0.3329, 0, 0.3328], ["S", "2a", 0.5295, 0, 0.7109], ["S", "2a", 0.6428, 0, 0.3449], ["S", "2a", 0.8248, 0, 0.9392], ["S", "2a", 0.8336, 0, 0.3309], ["S", "4b", 0.1666, 0.2497, 0.6653], ["S", "4b", 0.1701, 0.2506, 0.0582], ["S", "4b", 0.3595, 0.2498, 0.658], ["S", "4b", 0.4702, 0.2486, 0.2794]], "relaxed_in": "r²SCAN", "starting_structure": "a guess, made by putting other elements into another crystal's structure, and relaxing or resizing it with learned potentials"}, "values": {"sites": {"Ba": {"Vzz_1e21_V_per_m2": 12.8, "asymmetry": 0.01, "isotope": "137Ba", "quadrupole_coupling_size_MHz": 73.1, "highest_NQR_line_MHz": 36.5}, "Ta1": {"Vzz_1e21_V_per_m2": 5.6, "asymmetry": 0.85, "isotope": "181Ta", "quadrupole_coupling_size_MHz": 429, "highest_NQR_line_MHz": 84.9}, "Ta2": {"Vzz_1e21_V_per_m2": -6.76, "asymmetry": 0.87, "isotope": "181Ta", "quadrupole_coupling_size_MHz": 518, "highest_NQR_line_MHz": 102}, "Ta3": {"Vzz_1e21_V_per_m2": -8.28, "asymmetry": 0.76, "isotope": "181Ta", "quadrupole_coupling_size_MHz": 635, "highest_NQR_line_MHz": 128}, "Ta4": {"Vzz_1e21_V_per_m2": -9.4, "asymmetry": 0.62, "isotope": "181Ta", "quadrupole_coupling_size_MHz": 720, "highest_NQR_line_MHz": 148}, "Ta5": {"Vzz_1e21_V_per_m2": -7.36, "asymmetry": 0.8, "isotope": "181Ta", "quadrupole_coupling_size_MHz": 564, "highest_NQR_line_MHz": 113}, "Ta6": {"Vzz_1e21_V_per_m2": -6.34, "asymmetry": 0.91, "isotope": "181Ta", "quadrupole_coupling_size_MHz": 486, "highest_NQR_line_MHz": 94.9}, "Ta7": {"Vzz_1e21_V_per_m2": 4.59, "asymmetry": 0.28, "isotope": "181Ta", "quadrupole_coupling_size_MHz": 352, "highest_NQR_line_MHz": 74.8}, "Ta8": {"Vzz_1e21_V_per_m2": 4.37, "asymmetry": 0.26, "isotope": "181Ta", "quadrupole_coupling_size_MHz": 335, "highest_NQR_line_MHz": 71.4}, "Ta9": {"Vzz_1e21_V_per_m2": 4.54, "asymmetry": 0.32, "isotope": "181Ta", "quadrupole_coupling_size_MHz": 348, "highest_NQR_line_MHz": 73.8}, "S1": {"Vzz_1e21_V_per_m2": -1.84, "asymmetry": 0.75, "Vzz_axis": "along b", "isotope": "33S", "quadrupole_coupling_size_MHz": 3.09, "highest_NQR_line_MHz": 1.68}, "S2": {"Vzz_1e21_V_per_m2": -1.89, "asymmetry": 0.79, "Vzz_axis": "along b", "isotope": "33S", "quadrupole_coupling_size_MHz": 3.16, "highest_NQR_line_MHz": 1.74}, "S3": {"Vzz_1e21_V_per_m2": -1.76, "asymmetry": 0.79, "Vzz_axis": "along b", "isotope": "33S", "quadrupole_coupling_size_MHz": 2.95, "highest_NQR_line_MHz": 1.62}, "S4": {"Vzz_1e21_V_per_m2": 1.96, "asymmetry": 0.11, "Vzz_axis": "along b", "isotope": "33S", "quadrupole_coupling_size_MHz": 3.29, "highest_NQR_line_MHz": 1.65}, "S5": {"Vzz_1e21_V_per_m2": -1.67, "asymmetry": 0.97, "isotope": "33S", "quadrupole_coupling_size_MHz": 2.8, "highest_NQR_line_MHz": 1.61}, "S6": {"Vzz_1e21_V_per_m2": -1.63, "asymmetry": 0.97, "isotope": "33S", "quadrupole_coupling_size_MHz": 2.74, "highest_NQR_line_MHz": 1.57}, "S7": {"Vzz_1e21_V_per_m2": -1.79, "asymmetry": 0.84, "Vzz_axis": "along b", "isotope": "33S", "quadrupole_coupling_size_MHz": 3.0, "highest_NQR_line_MHz": 1.67}, "S8": {"Vzz_1e21_V_per_m2": 1.98, "asymmetry": 0.07, "Vzz_axis": "along b", "isotope": "33S", "quadrupole_coupling_size_MHz": 3.32, "highest_NQR_line_MHz": 1.66}, "S9": {"Vzz_1e21_V_per_m2": 1.84, "asymmetry": 0.01, "Vzz_axis": "along b", "isotope": "33S", "quadrupole_coupling_size_MHz": 3.1, "highest_NQR_line_MHz": 1.55}, "S10": {"Vzz_1e21_V_per_m2": -2.05, "asymmetry": 0.67, "Vzz_axis": "at 45° to its shortest bond (to Ta)", "isotope": "33S", "quadrupole_coupling_size_MHz": 3.45, "highest_NQR_line_MHz": 1.85}, "S11": {"Vzz_1e21_V_per_m2": -2.04, "asymmetry": 0.67, "Vzz_axis": "along b", "isotope": "33S", "quadrupole_coupling_size_MHz": 3.42, "highest_NQR_line_MHz": 1.84}, "S12": {"Vzz_1e21_V_per_m2": -2.13, "asymmetry": 0.69, "Vzz_axis": "at 49° to its shortest bond (to Ta)", "isotope": "33S", "quadrupole_coupling_size_MHz": 3.57, "highest_NQR_line_MHz": 1.92}}}, "ground_state": {"method": "r²SCAN", "program": "dft", "energy_above_hull_meV_per_atom": 29, "magnetic_order": "none"}, "notes_on_the_results": {"notes": ["By Löwdin's projections, S10's p orbital along the axis of Vzz holds 1.52 electrons, and the two across it 1.51 each on average; S11's p orbital along the axis of Vzz holds 1.52 electrons, and the two across it 1.51 each on average; S12's p orbital along the axis of Vzz holds 1.52 electrons, and the two across it 1.51 each on average. These counts move charge from anions to cations, so they compare only between sites with like neighbours, and to about 0.03 electron. In our tests an imbalance of under 0.2 electron followed the gradient poorly.", "At Ba, Ta1, Ta2, Ta3, Ta4, Ta5, Ta6, Ta7, Ta8 and Ta9, a coarser mesh of k-points may change the gradient by up to a quarter, or by 0.04 × 10²¹ V/m² where it is small.", "Where the asymmetry is near 1, Vzz's sign and axis say little.", "The remaining notes are on the crystal's structure and ground state.", "The ground state's bands, in r²SCAN, touch or overlap only slightly, and that functional can close a real gap."]}, "run_times": {"this_property": ["r²SCAN single point with electric field gradients, 2 runs (29 atoms): 30 s (120 k-points) and 75 s (192 k-points) on 16 vCPUs.", "r²SCAN single point (29 atoms, 200 k-points): 3.5 min on 16 vCPUs (Intel Xeon).", "Together these used 85 vCPU-minutes."]}}